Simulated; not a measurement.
{"formula": "TiPd", "space_group": "Pmma", "property": "formation and cohesive energy", "units": {"formation energy": "eV per atom", "cohesive energy": "eV per atom"}, "notes": ["These energies are for 0 K, without zero-point motion, and without spin–orbit coupling unless their method names it.", "The starting structure is a calculated one from the Materials Project, with 4 atoms in the primitive cell.", "Each ground state has the lowest of a few collinear magnetic orders, which needn't be the real crystal's.", "A method without structure_from relaxed the crystal itself. Its time sums all of its runs on this crystal, with any search of magnetic orders. A method with structure_from starts from that ground state, whose runs its time leaves out, and so does one with relaxed_again_from, which then relaxes the crystal by its own method. Runs on elements and free atoms, which many crystals share, are mostly left out too. Machines differ, so like runs' times can differ severalfold. K-points are counted before symmetry."], "calculated": {"learned potentials": [{"method": "MACE-MPA-0 (a learned potential that was trained on PBE), at its own relaxed structure and not DFT's", "program": "UPET 0.3.1; MACE 0.3.16; ASE 3.30", "values": {"formation energy": -0.549}, "vCPU_hours": 0.45, "longest_run": "The learned potentials MACE-MPA-0, PET-MAD, PET-OMat and PET-OMATPES, relaxation in each (2 atoms): 41 s on 4 vCPUs (AMD EPYC)", "time_is_shared_with": ["PET-OMATPES", "PET-OMat"]}, {"method": "PET-OMat (a learned potential that was trained on PBE), at its own relaxed structure and not DFT's", "program": "UPET 0.3.1; MACE 0.3.16; ASE 3.30", "values": {"formation energy": -0.549}, "vCPU_hours": 0.45, "longest_run": "The learned potentials MACE-MPA-0, PET-MAD, PET-OMat and PET-OMATPES, relaxation in each (2 atoms): 41 s on 4 vCPUs (AMD EPYC)", "time_is_shared_with": ["PET-OMATPES", "MACE-MPA-0"]}, {"method": "PET-OMATPES (a learned potential that was trained on r²SCAN), at its own relaxed structure and not DFT's", "program": "UPET 0.3.1; MACE 0.3.16; ASE 3.30", "values": {"formation energy": -0.561}, "vCPU_hours": 0.45, "longest_run": "The learned potentials MACE-MPA-0, PET-MAD, PET-OMat and PET-OMATPES, relaxation in each (2 atoms): 41 s on 4 vCPUs (AMD EPYC)", "time_is_shared_with": ["PET-OMat", "MACE-MPA-0"]}], "the local density approximation": [{"method": "LDA", "program": "our DFT code", "notes": ["Its PAW files were made for PBE, and in tests two programs' LDA formation energies typically differed by 0.01 eV per atom, and by 0.02 in oxides."], "values": {"formation energy": -0.584}, "magnetic_order": "none", "vCPU_hours": 0.23, "longest_run": "Our DFT code, LDA single point (8 atoms, 294 k-points, spin-polarised, light settings): 13 s on 4 vCPUs (Intel Xeon)"}], "GGAs": [{"method": "AM05", "program": "VASP 6.6.1", "values": {"formation energy": -0.558}, "magnetic_order": "none"}, {"method": "BLYP", "program": "our DFT code", "notes": ["Its formation energy is from hcp Ti (space group P6_3/mmc) and fcc Pd (space group Fm-3m, ferromagnetic in BLYP, unlike the real metal)."], "values": {"formation energy": -0.547}, "magnetic_order": "none", "vCPU_hours": 0.38, "longest_run": "Our DFT code, BLYP relaxation (4 atoms, 3,024 k-points, 5 steps): 27 s on 16 vCPUs (AMD EPYC)"}, {"method": "PBE", "program": "VASP 6.6.1", "notes": ["Its formation energy is from hcp Ti (space group P6_3/mmc) and fcc Pd (space group Fm-3m, ferromagnetic in PBE, unlike the real metal)."], "values": {"formation energy": -0.545}, "magnetic_order": "none"}, {"method": "PBE", "program": "our DFT code", "values": {"formation energy": -0.543}, "magnetic_order": "none", "vCPU_hours": 0.35, "longest_run": "Our DFT code, PBE relaxation (4 atoms, 3,366 k-points, 5 steps): 26 s on 16 vCPUs (Intel Xeon)"}, {"method": "PBEsol", "program": "our DFT code", "values": {"formation energy": -0.566}, "magnetic_order": "none", "vCPU_hours": 0.33, "longest_run": "Our DFT code, PBEsol single point (8 atoms, 264 k-points, spin-polarised, light settings): 25 s on 4 vCPUs (Intel Xeon)"}, {"method": "PBEsol", "program": "VASP 6.6.1", "values": {"formation energy": -0.57}, "magnetic_order": "none", "notes_on_the_results": {"notes": ["Its formation energy is from ω-Ti (space group P6/mmm; PBEsol puts this form 14 meV per atom lower than hcp Ti) and fcc Pd (space group Fm-3m, ferromagnetic in PBEsol, unlike the real metal)."]}}, {"method": "revPBE", "program": "our DFT code", "values": {"formation energy": -0.529}, "magnetic_order": "none", "vCPU_hours": 0.3, "longest_run": "Our DFT code, revPBE single point (8 atoms, 252 k-points, spin-polarised, light settings): 23 s on 4 vCPUs (Intel Xeon)", "notes_on_the_results": {"notes": ["Its formation energy is from hcp Ti (space group P6_3/mmc) and fcc Pd (space group Fm-3m, ferromagnetic in revPBE, unlike the real metal)."]}}, {"method": "RPBE", "program": "our DFT code", "notes": ["Its formation energy is from hcp Ti (space group P6_3/mmc) and fcc Pd (space group Fm-3m, ferromagnetic in RPBE, unlike the real metal)."], "values": {"formation energy": -0.523}, "magnetic_order": "none", "vCPU_hours": 0.22, "longest_run": "Our DFT code, RPBE single point with band energies (4 atoms, 672 k-points, bands at 525 k-points): 24 s on 4 vCPUs (Intel Xeon)"}], "GGAs with dispersion forces": [{"method": "BEEF-vdW", "program": "VASP 6.6.1", "notes": ["Its formation energy is from hcp Ti (space group P6_3/mmc) and fcc Pd (space group Fm-3m, ferromagnetic in BEEF-vdW, unlike the real metal)."], "values": {"formation energy": -0.487}, "magnetic_order": "none"}, {"method": "optB86b-vdW", "program": "VASP 6.6.1", "values": {"formation energy": -0.558}, "magnetic_order": "none", "notes_on_the_results": {"notes": ["Its formation energy is from ω-Ti (space group P6/mmm; optB86b-vdW puts this form 11 meV per atom lower than hcp Ti) and fcc Pd (space group Fm-3m, ferromagnetic in optB86b-vdW, unlike the real metal)."]}}, {"method": "optB88-vdW", "program": "VASP 6.6.1", "values": {"formation energy": -0.563}, "magnetic_order": "none", "notes_on_the_results": {"notes": ["Its formation energy is from hcp Ti (space group P6_3/mmc) and fcc Pd (space group Fm-3m, ferromagnetic in optB88-vdW, unlike the real metal)."]}}, {"method": "PBE+D3", "program": "our DFT code", "values": {"formation energy": -0.556}, "magnetic_order": "none", "vCPU_hours": 0.27, "longest_run": "Our DFT code, PBE+D3 single point (4 atoms, 540 k-points, spin-polarised, light settings): 21 s on 4 vCPUs (Intel Xeon)"}, {"method": "rev-vdW-DF2", "program": "VASP 6.6.1", "values": {"formation energy": -0.559}, "magnetic_order": "none", "notes_on_the_results": {"notes": ["Its formation energy is from ω-Ti (space group P6/mmm; rev-vdW-DF2 puts this form 11 meV per atom lower than hcp Ti) and fcc Pd (space group Fm-3m, ferromagnetic in rev-vdW-DF2, unlike the real metal)."]}}, {"method": "revPBE+D3", "program": "our DFT code", "values": {"formation energy": -0.561}, "magnetic_order": "none", "vCPU_hours": 0.2, "longest_run": "Our DFT code, revPBE+D3 single point (4 atoms, 540 k-points, spin-polarised, light settings): 14 s on 4 vCPUs (Intel Xeon)"}, {"method": "rVV10", "program": "VASP 6.6.1", "values": {"formation energy": -0.511}, "magnetic_order": "none", "notes_on_the_results": {"notes": ["Its formation energy is from hcp Ti (space group P6_3/mmc) and fcc Pd (space group Fm-3m, ferromagnetic in rVV10, unlike the real metal)."]}}, {"method": "vdW-DF-cx", "program": "VASP 6.6.1", "values": {"formation energy": -0.564}, "magnetic_order": "none"}, {"method": "vdW-DF2", "program": "VASP 6.6.1", "values": {"formation energy": -0.486}, "magnetic_order": "none", "notes_on_the_results": {"notes": ["Its formation energy is from hcp Ti (space group P6_3/mmc) and fcc Pd (space group Fm-3m, ferromagnetic in vdW-DF2, unlike the real metal)."]}}, {"method": "vdW-DF3-opt2", "program": "VASP 6.6.1", "values": {"formation energy": -0.561}, "magnetic_order": "none", "notes_on_the_results": {"notes": ["Its formation energy is from ω-Ti (space group P6/mmm; vdW-DF3-opt2 puts this form 12 meV per atom lower than hcp Ti) and fcc Pd (space group Fm-3m, ferromagnetic in vdW-DF3-opt2, unlike the real metal)."]}}, {"method": "BEEF-vdW, with its ensemble's spread", "program": "VASP 6.6.1", "relaxed_again_from": "r²SCAN", "uncertainty_of_the_calculation": {"formation energy": 0.11}, "values": {"formation energy": -0.487}}], "meta-GGAs": [{"method": "LAK", "program": "VASP 6.6.1", "values": {"formation energy": -0.409}, "magnetic_order": "antiferromagnetic", "notes_on_the_results": {"notes": ["Its formation energy is from ω-Ti (space group P6/mmm, ferrimagnetic in LAK, unlike the real metal; LAK puts this form 16 meV per atom lower than hcp Ti) and fcc Pd (space group Fm-3m, ferromagnetic in LAK, unlike the real metal)."]}}, {"method": "MS2", "program": "VASP 6.6.1", "values": {"formation energy": -0.562}, "magnetic_order": "none", "notes_on_the_results": {"notes": ["Its formation energy is from hcp Ti (space group P6_3/mmc) and fcc Pd (space group Fm-3m, ferromagnetic in MS2, unlike the real metal)."]}}, {"method": "revTPSS", "program": "VASP 6.6.1", "notes": ["In our tests this functional took one or more elements, which it isn't run on, to energies that seem too low by over 0.1 eV per atom. A compound could do the same."], "values": {"formation energy": -0.541}, "magnetic_order": "none", "notes_on_the_results": {"notes": ["Its formation energy is from ω-Ti (space group P6/mmm; revTPSS puts this form 11 meV per atom lower than hcp Ti) and fcc Pd (space group Fm-3m, ferromagnetic in revTPSS, unlike the real metal)."]}}, {"method": "r²SCAN", "program": "our DFT code", "values": {"formation energy": -0.549, "cohesive energy": 4.94}, "magnetic_order": "antiferromagnetic, undecided", "vCPU_hours": 1.2, "H100_GPU_hours": 0.0033, "longest_run": "Our DFT code, r²SCAN single point (16 atoms, 128 k-points, spin-polarised, light settings): 56 s on 4 vCPUs (Intel Xeon Platinum 8488C)", "notes_on_the_results": {"notes": ["Its formation energy is from ω-Ti (space group P6/mmm, lower in r²SCAN than its usual form) and fcc Pd (space group Fm-3m, ferromagnetic in r²SCAN, unlike the real metal; the moments lower it by about 10 meV per atom)."]}}, {"method": "r²SCAN", "program": "VASP 6.6.1", "values": {"formation energy": -0.555, "cohesive energy": 4.94}, "magnetic_order": "antiferromagnetic, undecided", "notes_on_the_results": {"notes": ["Its formation energy is from ω-Ti (space group P6/mmm, lower in r²SCAN than its usual form) and fcc Pd (space group Fm-3m, ferromagnetic in r²SCAN, unlike the real metal; the moments lower it by about 10 meV per atom)."]}}, {"method": "r²SCAN", "program": "ABINIT 10.8.3", "values": {"formation energy": -0.551}, "magnetic_order": "antiferromagnetic", "notes_on_the_results": {"notes": ["Its relaxed structure has space group Cmmm.", "Its formation energy is from ω-Ti (space group P6/mmm, lower in r²SCAN than its usual form) and fcc Pd (space group Fm-3m, ferromagnetic in r²SCAN, unlike the real metal; the moments lower it by about 10 meV per atom)."]}}, {"method": "r²SCAN+D3", "program": "our DFT code", "values": {"formation energy": -0.557}, "magnetic_order": "antiferromagnetic, undecided", "vCPU_hours": 3.5, "longest_run": "Our DFT code, r²SCAN+D3 single point (16 atoms, 880 k-points, spin-polarised): 4.1 min on 16 vCPUs (Intel Xeon)", "notes_on_the_results": {"notes": ["Its formation energy is from ω-Ti (space group P6/mmm; r²SCAN+D3 puts this form 22 meV per atom lower than hcp Ti) and fcc Pd (space group Fm-3m, ferromagnetic in r²SCAN+D3, unlike the real metal; the moments lower it by about 10 meV per atom)."]}}, {"method": "r²SCAN+D4", "program": "our DFT code", "values": {"formation energy": -0.545}, "magnetic_order": "antiferromagnetic, undecided", "vCPU_hours": 2.2, "longest_run": "Our DFT code, r²SCAN+D4 single point (8 atoms, 256 k-points, spin-polarised, light settings): 67 s on 4 vCPUs (Intel Xeon)", "notes_on_the_results": {"notes": ["Its formation energy is from ω-Ti (space group P6/mmm; r²SCAN+D4 puts this form 18 meV per atom lower than hcp Ti) and fcc Pd (space group Fm-3m, ferromagnetic in r²SCAN+D4, unlike the real metal; the moments lower it by about 10 meV per atom)."]}}, {"method": "r²SCAN+rVV10", "program": "our DFT code", "values": {"formation energy": -0.55, "cohesive energy": 5.23}, "magnetic_order": "antiferromagnetic, undecided", "vCPU_hours": 2.4, "longest_run": "Our DFT code, r²SCAN+rVV10 single point (16 atoms, 880 k-points, spin-polarised): 90 s on 16 vCPUs (AMD EPYC)", "notes_on_the_results": {"notes": ["Its formation energy is from ω-Ti (space group P6/mmm, lower in r²SCAN+rVV10 than its usual form) and fcc Pd (space group Fm-3m, ferromagnetic in r²SCAN+rVV10, unlike the real metal; the moments lower it by about 10 meV per atom)."]}}, {"method": "SCAN", "program": "VASP 6.6.1", "values": {"formation energy": -0.645}, "magnetic_order": "antiferromagnetic, undecided", "notes_on_the_results": {"notes": ["Its formation energy is from ω-Ti (space group P6/mmm, ferrimagnetic in SCAN, unlike the real metal; SCAN puts this form 27 meV per atom lower than hcp Ti) and fcc Pd (space group Fm-3m, ferromagnetic in SCAN, unlike the real metal)."]}}], "hybrid functionals": [{"method": "HSE06", "program": "our DFT code", "values": {"formation energy": -0.588}, "magnetic_order": "ferromagnetic, undecided", "vCPU_hours": 14, "H100_GPU_hours": 0.0033, "longest_run": "Our DFT code, HSE06 single point (4 atoms, 432 k-points, spin-polarised): 11 min on 16 vCPUs (AMD EPYC)", "notes_on_the_results": {"notes": ["Its formation energy is from ω-Ti (space group P6/mmm, ferrimagnetic in the lowest state that our search found in HSE06, unlike the real metal; HSE06 puts this form 38 meV per atom lower than hcp Ti) and fcc Pd (space group Fm-3m, ferromagnetic in the lowest state that our search found in HSE06, unlike the real metal; the moments lower it by about 50 meV per atom)."]}}, {"method": "HSE06", "program": "VASP 6.6.1", "values": {"formation energy": -0.593}, "magnetic_order": "antiferromagnetic", "notes_on_the_results": {"notes": ["Its formation energy is from ω-Ti (space group P6/mmm, antiferromagnetic in the lowest state that our search found in HSE06, unlike the real metal; HSE06 puts this form 54 meV per atom lower than hcp Ti) and fcc Pd (space group Fm-3m, ferromagnetic in the lowest state that our search found in HSE06, unlike the real metal; the moments lower it by about 50 meV per atom)."]}}, {"method": "HSE06+D3", "program": "our DFT code", "values": {"formation energy": -0.614}, "magnetic_order": "antiferromagnetic, undecided", "vCPU_hours": 13, "longest_run": "Our DFT code, HSE06+D3 relaxation (8 atoms, 216 k-points, spin-polarised, 6 steps): 15 min on 16 vCPUs (AMD EPYC)", "notes_on_the_results": {"notes": ["Its formation energy is from ω-Ti (space group P6/mmm, ferrimagnetic in the lowest state that our search found in HSE06+D3, unlike the real metal; HSE06+D3 puts this form 37 meV per atom lower than hcp Ti) and fcc Pd (space group Fm-3m, ferromagnetic in the lowest state that our search found in HSE06+D3, unlike the real metal; the moments lower it by about 50 meV per atom)."]}}, {"method": "HSEsol", "program": "our DFT code", "values": {"formation energy": -0.603}, "magnetic_order": "ferromagnetic, undecided", "vCPU_hours": 15, "H100_GPU_hours": 0.0033, "longest_run": "Our DFT code, HSEsol relaxation (8 atoms, 216 k-points, spin-polarised, 6 steps): 12 min on 16 vCPUs (AMD EPYC)", "notes_on_the_results": {"notes": ["Its formation energy is from ω-Ti (space group P6/mmm, ferrimagnetic in the lowest state that our search found in HSEsol, unlike the real metal; HSEsol puts this form 27 meV per atom lower than hcp Ti) and fcc Pd (space group Fm-3m, ferromagnetic in the lowest state that our search found in HSEsol, unlike the real metal)."]}}, {"method": "r²SCAN0", "program": "our DFT code", "values": {"formation energy": -0.6}, "magnetic_order": "ferromagnetic, undecided", "vCPU_hours": 23, "H100_GPU_hours": 0.0033, "longest_run": "Our DFT code, r²SCAN0 relaxation (8 atoms, 216 k-points, spin-polarised, 7 steps): 19 min on 16 vCPUs (AMD EPYC)", "notes_on_the_results": {"notes": ["Its formation energy is from ω-Ti (space group P6/mmm, ferrimagnetic in the lowest state that our search found in r²SCAN0, unlike the real metal; r²SCAN0 puts this form 99 meV per atom lower than hcp Ti) and fcc Pd (space group Fm-3m, ferromagnetic in the lowest state that our search found in r²SCAN0, unlike the real metal)."]}}, {"method": "r²SCANh", "program": "our DFT code", "values": {"formation energy": -0.571}, "magnetic_order": "antiferromagnetic, undecided", "vCPU_hours": 11, "H100_GPU_hours": 0.0033, "longest_run": "Our DFT code, r²SCANh relaxation (8 atoms, 216 k-points, spin-polarised, 5 steps): 11 min on 16 vCPUs (Intel Xeon)", "notes_on_the_results": {"notes": ["Its formation energy is from ω-Ti (space group P6/mmm, ferrimagnetic in the lowest state that our search found in r²SCANh, unlike the real metal; r²SCANh puts this form 41 meV per atom lower than hcp Ti) and fcc Pd (space group Fm-3m, ferromagnetic in the lowest state that our search found in r²SCANh, unlike the real metal)."]}}]}, "without_a_value": [{"methods": ["AFQMC on cohesion, on r²SCAN in our DFT code"], "why": "Our set-up doesn't run it: This set-up of AFQMC has no energy for a free atom of Pd."}, {"methods": ["diffusion Monte Carlo on cohesion, on r²SCAN in our DFT code"], "why": "Our set-up doesn't run it: As it's set up here, diffusion Monte Carlo takes only an insulator without moments, and this crystal isn't one."}, {"methods": ["the RPA on formation and cohesion, on r²SCAN in our DFT code"], "why": "It ran, and gave no value of this that we count. Its report says: This result is too unsure to count as a result, since TiPd's electrons didn't settle in the same state in all of its runs."}]}